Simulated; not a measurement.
{"formula": "YSF", "space_group": "C2/m", "property": "refractive index and optical absorption", "method": {"name": "r²SCAN by independent particles, moved to HSE06's gap, without excitons, local fields, phonons or spin–orbit coupling", "program": "dft", "known_error": "In our tests on 54 crystals with direct gaps over 1.2 eV, it missed the refractive index measured below the gap by 3% on average, while Abbe numbers were about a quarter too high, and absorption near the edge was often only half the measured."}, "notes": ["The onsets share the error of HSE06's gap. In our tests on 150 semiconductors to which it gave 1 to 4 eV, HSE06 missed the measured gap by 0.3 eV on average, and was up to about 1 eV too narrow in ionic ones.", "Coordinates of k are in the reciprocal axes of the conventional cell.", "The remaining notes are on the crystal's structure and ground state.", "The gap in r²SCAN is typically 20 to 30% too narrow, by our tests."], "caution": "The crystal's structure or ground state is in some doubt; see the notes after the results.", "structure": {"cell": {"a": 9.191, "b": 3.932, "c": 6.689, "beta": 105.28}, "sites": [["Y", "4i", 0.199, 0, 0.2472], ["S", "4i", 0.109, 0, 0.8247], ["F", "4i", 0.3397, 0, 0.5886]], "relaxed_in": "r²SCAN", "starting_structure": "a calculated one from the Alexandria database"}, "values": {"refractive_index_at_long_wavelengths": 2.07, "electronic_permittivity": 4.29, "refractive_index_at_589_nm": 2.14, "refractive_index_at_589_nm_by_polarisation": {"along b": 2.07, "nearly perpendicular to the ab plane": 2.1, "at 6° from a": 2.25}, "birefringence_at_long_wavelengths": 0.156, "birefringence_at_589_nm": 0.178, "abbe_number": 22, "onset_of_direct_absorption_at_1_per_μm_eV": 4.46, "onset_above_band_gap_eV": 0.53, "onset_of_direct_absorption_at_10_per_μm_eV": 4.8, "direct_absorption_at_589_nm_per_μm": 0, "efficiency_of_an_ideal_solar_cell_0.5_μm_thick_by_direct_absorption_percent": 0.0}, "ground_state": {"method": "r²SCAN", "program": "dft", "energy_above_hull_meV_per_atom": 70, "magnetic_order": "none"}, "notes_on_the_results": {"notes": ["Every transition is moved up by 0.63 eV, which makes the least direct gap 3.93 eV, as in HSE06. That is also its band gap.", "The transition across r²SCAN's least direct gap, at the zone-boundary point k = (1, 0, 0), is forbidden or nearly so: its Kane energy 2|p|²/m is under 0.01 eV. The first transition at that point whose mean Kane energy is 1 eV or more lies 0.88 eV higher.", "Direct absorption that is under 1 per μm, but can still matter in a thick piece, begins at the least direct gap of 3.93 eV.", "Some polarisation reaches 1 per μm at 4.29 eV, and at 4.57 eV all of them do, a spread of 0.28 eV. The first polarisation lies at 36° from a and the last at 52° from a, 88° apart.", "Up to 11 eV, the mean ε₂, smoothed by 0.1 eV, has a peak of 6.4 at 6.9 eV.", "The remaining notes are on the crystal's structure and ground state.", "The crystal lies 70 meV per atom above another structure of this formula, one from the Materials Project in space group P4/nmm."]}, "run_times": {"this_property": ["HSE06 single point with band energies (6 atoms, 50 k-points, bands at 3 k-points): 8 s on 16 vCPUs (Intel Xeon).", "r²SCAN single point with independent-particle optics (6 atoms, 162 k-points, 58 bands, k·p interpolation between the k-points): 15 s on 4 vCPUs (AMD EPYC).", "r²SCAN single point with independent-particle optics (6 atoms, 162 k-points, 1 k-point for the optics, 22 empty bands): 5 s on 4 vCPUs (AMD EPYC).", "Together these used 3.5 vCPU-minutes."]}}